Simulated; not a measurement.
{"formula": "BaAuSnTe3", "space_group": "P2_1/m", "property": "electric field gradients and quadrupole couplings", "method": {"name": "r²SCAN+rVV10", "program": "dft", "known_error": "These runs use's own PAW data, which differ from the ground state's."}, "notes": ["The gradients are for atoms at rest. Vzz is the tensor's principal value of largest size. A coupling is the size of eQVzz/h, for the isotope's tabulated quadrupole moment Q (Stone, IAEA, INDC(NDS)-0833, 2021). A site's number counts its element's sites in the structure's order.", "Spin–orbit coupling is left out, which can move the gradients at and beside Au, Sn and Te. In our tests it moved some heavy elements' by next to nothing, and Bi's in Bi₂Se₃ by over half."], "caution": "Some of these results are doubtful; see the notes after them.", "structure": {"cell": {"a": 9.411, "b": 4.441, "c": 9.918, "beta": 105.3}, "sites": [["Ba", "2e", 0.1807, 0.25, 0.234], ["Au", "2e", 0.0866, 0.25, 0.541], ["Sn", "2e", 0.6608, 0.25, 0.1309], ["Te", "2e", 0.1147, 0.25, 0.8699], ["Te", "2e", 0.5529, 0.25, 0.8175], ["Te", "2e", 0.7495, 0.25, 0.4591]], "relaxed_in": "r²SCAN+rVV10", "starting_structure": "a calculated one from the Alexandria database"}, "values": {"sites": {"Ba": {"Vzz_1e21_V_per_m2": -3.99, "asymmetry": 0.09, "isotope": "137Ba", "quadrupole_coupling_size_MHz": 22.8, "highest_NQR_line_MHz": 11.4}, "Au": {"Vzz_1e21_V_per_m2": -20.8, "asymmetry": 0.88, "Vzz_axis": "along b", "isotope": "197Au", "quadrupole_coupling_size_MHz": 275, "highest_NQR_line_MHz": 154}, "Sn": {"Vzz_1e21_V_per_m2": -3.5, "asymmetry": 0.54}, "Te1": {"Vzz_1e21_V_per_m2": -17.8, "asymmetry": 0.36}, "Te2": {"Vzz_1e21_V_per_m2": 19.7, "asymmetry": 0.29}, "Te3": {"Vzz_1e21_V_per_m2": -31.7, "asymmetry": 0.16}}}, "ground_state": {"method": "r²SCAN+rVV10", "program": "dft", "energy_above_hull_meV_per_atom": 78, "magnetic_order": "none"}, "notes_on_the_results": {"notes": ["By Löwdin's projections in the DFT code, Au's d orbitals hold 9.70 electrons, and dxy + dx²−y² − (dxz + dyz)/2 − dz² is +0.08, with z along the axis of Vzz. These counts move charge from anions to cations, so they compare only between sites with like neighbours, and to about 0.03 electron. A positive imbalance makes Vzz more positive, but uneven p orbitals, which aren't counted, often outweigh it.", "The gradient at Au is less sure than the known error says. Those of linear gold(I) were 11 to 38% too small, and those of square-planar gold(III) up to 1.9 mm/s off, most of all where the measured one is near zero.", "At Ba, Sn, Te1, Te2 and Te3, a coarser mesh of k-points may change the gradient by up to a quarter, or by 0.04 × 10²¹ V/m² where it is small.", "Where the asymmetry is near 1, Vzz's sign and axis say little."]}, "run_times": {"this_property": ["r²SCAN+rVV10 single point with electric field gradients (12 atoms, 480 k-points): 25 s on 16 vCPUs (Intel Xeon).", "r²SCAN+rVV10 single point with electric field gradients on a coarser k-mesh as a check (12 atoms, 240 k-points): 66 s on 4 vCPUs (Intel Xeon).", "r²SCAN+rVV10 single point (12 atoms, 240 k-points): 29 s on 16 vCPUs (AMD EPYC).", "Together these used 19 vCPU-minutes."]}}